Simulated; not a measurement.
{"step": "IrCl(CO)3* → Ir(CO)3* + Cl*", "covered_by": "Ir*, 30 in the cell, or 19.1 a nm²", "face": "IrSi(011)", "about": "Part of a network of reactions for the thermal atomic layer deposition of IrSi on itself. The slab was cut from the crystal at rev-vdW-DF2's lattice (a = 5.556, b = 3.295, c = 6.265 Å), and is 7.4 Å thick, with its lowest 50% of atoms held and Si outermost. In rev-vdW-DF2 it had the lowest surface energy, by only 1 to 3%, of 38 endings of 9 low-index faces that aren't polar, each in its smallest cell, at chemical potentials midway between those of the film's equilibria with its two neighbouring solids. In rev-vdW-DF2's tests of this slab with Cl, CO and an adatom, a finer k-mesh than the energies' moved an energy of adsorption by up to 0.03 eV (1.6%), and more held layers by 0.07 eV (4.1%), where the percentages are of those energies' mean size.", "method": "Plane-wave PAW DFT in our DFT code. rev-vdW-DF2 made the structures and vibrations, from starts that learned potentials proposed, and r²SCAN+rVV10, optB88-vdW and RPBE are single points on those structures. optB88-vdW is close kin to rev-vdW-DF2, so their agreement shows little. RPBE has no dispersion, so it binds large fragments too weakly, to the slab and to each other. A star marks what is adsorbed. Energies are electronic, with no zero-point energy unless they say so. PET-MAD ran with D3 dispersion. The slab is Ir48Si48, with its lowest 48 atoms held, in a cell of 1.57 nm² by 27.5 Å, with a dipole correction. Its k-mesh is 2×2 shifted for structures and 2×2 shifted for energies, which are extrapolated from a Gaussian smearing of 0.2 eV. Each energy had a search for lower electronic states. rev-vdW-DF2's also tested for a magnet, and the other methods have spin only where it found one. In a bond or a structure the slab's atoms are marked (s) and the layer's (l), and z is from the slab's highest atom under the layer alone. Atoms count as bonded within 1.22 times the sum of their covalent radii plus 0.1 Å, and hollows of different stacking aren't told apart. Wavenumbers are with the slab held still, so by the reduced mass the stretch of a bond to one of its atoms is too low, by up to about half where that atom is much the lighter. The layer is held still too, so the stretch of a heavy atom's bond to one of its light atoms can be several times too low. The layer serves as the surface. Its atoms stay near their places in the lowest arrangement found in which all touch the slab, and none of the slab's moves by over about 1.8 Å. Each energy is taken against that layer alone. Whatever the equation names is added to the whole layer. Whether such a layer would form, or last at a process's temperature, isn't tested here. Each reactant and product is at its lowest found, in a cell of its own with the whole layer.", "the_layer_alone_in_rev-vdW-DF2": {"copies_by_their_bonds": {"Ir to 1 Si": 10, "Ir to 1 Ir and 2 Si": 6, "no bond to the slab": 4, "Ir to 1 Ir": 2, "Ir to 1 Ir and 1 Si": 2, "Ir to 2 Ir and 1 Si": 2, "Ir to 4 Ir and 2 Si": 2, "Ir to 4 Ir and 3 Si": 2}, "contacts_of_bonding_length_between_copies": {"Ir–Ir": 92}}, "search": "The learned potential PET-MAD began 18 scans and 40 guesses with the bonds half made, and refined the lowest. DFT tried 3 of its lowest paths, and a lower one may exist. Moves between sites are taken to be faster than the step.", "known_errors": ["Against 15 barriers of small molecules on Ru, Rh, Ir and NiAl, derived from measurements (three are those of functionals that match molecular beams, one of them RPBE), the mean absolute error was 0.41 eV (46% of the mean size) in rev-vdW-DF2, 0.50 (55%) in r²SCAN+rVV10, 0.35 (39%) in optB88-vdW and 0.16 (18%) in RPBE. On average rev-vdW-DF2 put the 7 from the gas 0.56 eV (77%) too low, the 5 splittings on the surface 0.29 eV (31%) too low and the 3 recombinations 0.28 eV (22%) too high. In rev-vdW-DF2, 29 differences between them of over 0.2 eV (0.87 on average) were 58% off, and 86% had the right sign. So rev-vdW-DF2 missed our pass mark (0.2 eV and 25%, with differences under 50% off and 85% right in sign). RPBE met it. Trends between faces are barely tested. No measured case had a halogen, a precursor or a large ligand, or was on Mo or a silicide.", "In all 26 whole reactions that were checked against tabulated enthalpies (of metal halides, carbonyls and RuO₄), all four methods put the way from the gaseous precursor to the film too far uphill, by a mean 1.6 to 1.9 eV a molecule (47% to 57% of the mean size). Their spread doesn't show this error, and how it's shared among the steps is unknown.", "That check is of clean faces. Among spectators only two values were checked, water's binding among O on Ru and CO's barrier to burning among O on Rh (with 0.44 of a layer, against the measured 0.5), and the mean absolute error was 0.18 eV (20% of the mean size) in rev-vdW-DF2, 0.33 (37%) in r²SCAN+rVV10, 0.18 (21%) in optB88-vdW and 0.27 (30%) in RPBE. These are too few for a pass.", "A lower arrangement may exist. A fragment that is no step's reactant has seldom had such a start.", "Of 161 random states and tops on covered faces, a search twice as long from another seed found one lower by over 0.1 eV for 29 (18%), by 1.12 eV at most, and only a higher one for 25. It found one for 1 of the 2 that had none.", "In 14 random cases with no spin in the narrower cells, VASP's r²SCAN+rVV10 gave the saddles' heights over their two ends within 0.008 eV of this program's on average (1.0% of their mean size), and 0.04 eV at worst."], "outcome": "The top is a saddle that was converged on DFT's forces, with a negative curvature along its mode. DFT relaxations from its two sides gave the structures before and after it. Those could stop at 0.05 eV/Å, so either may be a shelf and no true minimum.", "top_above_the_reactants_eV": {"covered": {"rev-vdW-DF2": 0.12, "r²SCAN+rVV10": -0.02, "optB88-vdW": 0.19, "RPBE": 0.47, "range": "0.49 eV, 245% of their mean size (0.21 eV without RPBE)"}}, "top_above_the_free_molecule_eV": {"covered": {"rev-vdW-DF2": -3.45, "r²SCAN+rVV10": -3.91, "optB88-vdW": -3.33, "RPBE": -1.49, "range": "2.42 eV, 79% of their mean size (0.58 eV without RPBE)", "signs": "agree"}, "clean": {"rev-vdW-DF2": -2.67, "r²SCAN+rVV10": -3.17, "optB88-vdW": -2.44, "RPBE": -1.03}}, "rise_of_the_top_from_the_clean_face_eV": {"rev-vdW-DF2": -0.79, "r²SCAN+rVV10": -0.74, "optB88-vdW": -0.89, "RPBE": -0.46, "range": "0.43 eV, 60% of their mean size (0.15 eV without RPBE)", "signs": "agree"}, "rates": {"about": "By transition-state theory, at kT/h over the highest in free energy of the top and the two sides, with no tunnelling, diffusion or count of equivalent paths. Where two fragments meet, a constant is per site, and is to be multiplied by both coverages. The adsorbate's atoms vibrate harmonically on a rigid slab, with imaginary modes and those under 50 cm⁻¹ raised to that, which understates the entropy of what is loosely bound. They leave out the layer's own vibrations and the entropy of its arrangements. The products apart have no energy here, so no rise to them is counted.", "°C": [200, 300, 400], "forward": {"rev-vdW-DF2_zero_point_change_to_the_top_eV": -0.02, "rev-vdW-DF2_prefactor_over_the_top_at_300_°C_per_s": "7.1e+11", "log10_rate_constant_per_s": {"rev-vdW-DF2": [10.7, 10.9, 11.1], "r²SCAN+rVV10": [12.3, 12.2, 12.1], "optB88-vdW": [10.0, 10.3, 10.5], "RPBE": [7.1, 7.9, 8.5], "range": [5.2, 4.3, 3.6], "range_without_RPBE": [2.3, 1.9, 1.6]}}, "from_the_gas": {"about": "Of an ideal gas that is trapped at every collision, and then either leaves or takes this step, on 15 sites a nm².", "collisions_per_site_and_s_at_10_Pa": [4600.0, 4200.0, 3800.0], "log10_chance_per_collision": {"rev-vdW-DF2": [0.0, 0.0, 0.0], "r²SCAN+rVV10": [0.0, 0.0, 0.0], "optB88-vdW": [0.0, 0.0, 0.0], "RPBE": [0.0, 0.0, 0.0], "range": [0.0, 0.0, 0.0], "range_without_RPBE": [0.0, 0.0, 0.0]}}}, "in_rev-vdW-DF2": {"apart": {"IrCl(CO)3*": "Ir to 4 Ir; C to 1 Ir (×2); Cl to 1 Ir", "Cl*": "Cl to 2 Ir"}, "along_the_path": {"before": {"eV_against_the_top_on_the_structures_mesh": -0.06, "parting_Ir1–Cl8_Å": 2.56, "bonded": "Ir to 4 Ir; C to 2 Ir; O to 1 Ir; C to 1 Ir; Cl to 1 Ir"}, "top": {"eV_against_the_top_on_the_structures_mesh": 0.0, "parting_Ir1–Cl8_Å": 2.9, "bonded": "Ir to 4 Ir; C to 2 Ir; O to 1 Ir; C to 1 Ir; Cl to 1 Ir"}, "after": {"eV_against_the_top_on_the_structures_mesh": -0.34, "parting_Ir1–Cl8_Å": 3.83, "bonded": "Ir to 5 Ir; C to 2 Ir; O to 1 Ir; C to 1 Ir; Cl to 2 Ir"}}, "at_the_top": {"bonds_to_the_slab_Å": {"Ir1–Ir(l)": [2.74, 2.83, 2.84, 2.87], "C2–Ir(l)": [2.06, 2.06], "O3–Ir(l)": [2.07], "C6–Ir(l)": [1.95], "Cl8–Ir(l)": [2.36]}, "own_bonds_Å": {"Ir1–C2": 2.0, "C2–O3": 1.28, "Ir1–C4": 1.87, "C4–O5": 1.15, "Ir1–C6": 2.13, "C6–O7": 1.18}, "bader_charge_e": -0.81, "bader_charges_e": {"Ir1": 0.46, "C2": 0.48, "O3": -1.03, "C4": 0.99, "O5": -1.08, "C6": 0.81, "O7": -1.06, "Cl8": -0.38}, "work_function_eV": {"the_layer_alone": 5.57, "with_it": 5.9}, "wavenumbers_cm-1": "73i 48 55 61 76 89 103 114 215 217 250 337 371 417 430 448 466 483 497 512 638 1262 1802 2020", "structure_Å": "Ir1 0.00 0.00 3.59; C2 -0.17 -1.88 2.95; O3 -0.08 -2.98 3.60; C4 -0.73 -0.32 5.29; O5 -1.20 -0.51 6.32; C6 2.02 0.21 4.24; O7 2.50 0.30 5.32; Cl8 -0.35 2.77 4.39; Ir(l) -1.96 1.35 1.99; Ir(l) 2.56 0.13 2.37; Ir(l) -1.63 -1.25 1.65; Ir(l) 0.40 0.84 1.02; Ir(l) 0.88 -1.73 1.18; Ir(l) 0.72 -4.35 2.27; Ir(l) 0.54 3.17 2.23"}}, "notes": ["The two faces' tops are bound in unlike ways, so their difference includes a change of path."], "doubts": ["Some of these results are doubtful; see the notes after them."], "notes_on_the_results": {"doubts": ["In rev-vdW-DF2 1 of 5 starts of IrCl(CO)3* didn't stay as they were. The lowest of those became IrCl(CO)2* + CO*, 0.08 eV below the given state, which may be short-lived.", "On PET-MAD 79 of 112 starts of IrCl(CO)3* broke up, so it may split as it lands. Its state is only the lowest that stayed whole."]}, "run_times": ["a search for a fragment's layers with the learned potential PET-MAD (132 atoms): 4,849 s on 16 vCPUs (AMD EPYC).", "anneals by molecular dynamics, and relaxations with a learned potential, and not DFT (126 atoms): 136 s on one shared H100.", "relaxations with a learned potential, and not DFT (126 atoms): 2 s on one shared H100.", "rev-vdW-DF2 relaxation of a slab in our DFT code, 5 runs (126 atoms): 438 to 928 s each on 16 vCPUs (AMD EPYC, Intel Xeon).", "rev-vdW-DF2 single point on a slab in our DFT code, with a search for lower electronic states, 4 runs (126 to 134 atoms): 56 to 1,202 s each on 16 vCPUs (AMD EPYC, Intel Xeon).", "a search for a fragment's poses with the learned potential PET-MAD (134 atoms): 2,539 s on 16 vCPUs (AMD EPYC).", "a search for a step's saddles with the learned potential PET-MAD (134 atoms): 1,072 s on 16 vCPUs (AMD EPYC).", "rev-vdW-DF2 search for a saddle and its ends in our DFT code, with the learned potential PET-MAD choosing the steps (134 atoms): 2,641 s on 16 vCPUs (AMD EPYC).", "r²SCAN+rVV10 single point on a slab in our DFT code, with a search for lower electronic states, 2 runs (126 to 134 atoms): 240 to 268 s each on 16 vCPUs (AMD EPYC).", "optB88-vdW single point on a slab in our DFT code, with a search for lower electronic states, 2 runs (126 to 134 atoms): 52 to 214 s each on 16 vCPUs (AMD EPYC, Intel Xeon).", "RPBE single point on a slab in our DFT code, with a search for lower electronic states, 2 runs (126 to 134 atoms): 150 to 184 s each on 16 vCPUs (Intel Xeon).", "rev-vdW-DF2 force constants of an adsorbate by finite differences in our DFT code, 2 runs (134 atoms): 1,037 to 1,588 s each on 16 vCPUs (Intel Xeon)."]}